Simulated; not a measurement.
{"formula": "C2H8CoMoN2O4", "space_group": "P2_1/c", "property": "band gap", "method": {"name": "HSE06, without phonons or spin–orbit coupling", "program": "dft", "known_error": "In our tests on 44 magnetic insulators of 3d metals, HSE06 missed the measured gap, mostly an edge of absorption, by 0.7 eV on average, and was usually too wide."}, "notes": ["Excitations within a partly filled d shell can absorb light far below this gap.", "The remaining notes are on the crystal's structure and ground state.", "r²SCAN+rVV10 can choose the wrong magnetic order, or give one to a crystal that really has none."], "caution": "The crystal's structure or ground state is in some doubt; see the notes after the results.", "structure": {"cell": {"a": 10.19, "b": 9.518, "c": 7.089, "beta": 106.93}, "sites": [["N", "4e", 0.1638, 0.049, 0.2604], ["N", "4e", 0.3282, 0.691, 0.8045], ["H", "4e", -0.0059, 0.5946, 0.6788], ["H", "4e", 0.1073, 0.5931, 0.5283], ["H", "4e", 0.1293, 0.1308, 0.1667], ["H", "4e", 0.1391, 0.6943, 0.2507], ["H", "4e", 0.1415, 0.0731, 0.3884], ["H", "4e", 0.1794, 0.6897, 0.9538], ["H", "4e", 0.3452, 0.7388, 0.6859], ["H", "4e", 0.3942, 0.7382, 0.924], ["Co", "4e", 0.377, 0.025, 0.3127], ["Mo", "4e", 0.3413, 0.1026, 0.7923], ["C", "4e", 0.1012, 0.5856, 0.679], ["C", "4e", 0.184, 0.703, 0.8028], ["O", "4e", 0.1693, 0.1337, 0.6689], ["O", "4e", 0.3548, 0.0093, 0.0143], ["O", "4e", 0.4115, 0.0064, 0.624], ["O", "4e", 0.424, 0.2324, 0.346]], "relaxed_in": "r²SCAN+rVV10", "starting_structure": "a measured one from the Crystallography Open Database"}, "values": {"band_gap_eV": 3.83, "gap_type": "direct", "valence_top_at": "Γ", "conduction_bottom_at": "Γ", "least_direct_gap_eV": 3.83}, "ground_state": {"method": "r²SCAN+rVV10", "program": "dft", "energy_above_hull_meV_per_atom": 78, "band_gap_eV": 1.53, "magnetic_order": "ferromagnetic", "kind_of_order_is_decided_in_this_method": false}, "notes_on_the_results": {"notes": ["Both edges belong to the minority spin.", "The remaining notes are on the crystal's structure and ground state.", "Its volume ends 5% smaller than in the measured structure from which it began. The calculation leaves out thermal and zero-point expansion.", "The magnetic order is undecided, since the lowest states are too close to rank with confidence.", "The gap depends on the order: in r²SCAN+rVV10 and on the same k-points, another state, with opposed spins and no net moment, has a gap that is 0.11 eV wider."]}, "run_times": {"this_property": ["HSE06 single point with band energies (72 atoms, 12 k-points, bands at 7 k-points, spin-polarised): 3.9 min on 32 vCPUs (Intel Xeon)."]}}